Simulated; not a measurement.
{"formula": "Tm2S3", "space_group": "Ia-3", "property": "the gap in a hybrid whose share of exact exchange follows the crystal's screening", "method": {"name": "a dielectric-dependent hybrid, starting from the crystal as relaxed in r²SCAN", "program": "dft", "run_in": "DD-r²SCANH", "in_general": "DD-r²SCANH is r²SCAN with a share 1/ε∞ of exact exchange at every range. Elements beyond Ni bring spin–orbit coupling, except beside some lanthanides. Zero-point motion, narrowing wide gaps by up to 1 eV, is omitted. Allowing for both, over 39 solids (Riemelmoser et al., 2026, Nat. Commun. 17, 8323) its mean error was 0.1 eV for gaps under 4.5 eV and 0.4 above. HSE06 rivals it only below 2 eV. The DFT code gives the permittivity and the levels, and our own scripts find the band edges among them.", "caveats": ["This hybrid has no fitted number, but its authors chose r²SCAN as its base by agreement with measured band gaps, and this crystal may have been among those compared.", "Our PAW files hold the 4f electrons of Tm in the core, as those of a trivalent ion, so its 4f moments and levels are left out unless a method treats that shell by name."]}, "notes": ["The DFT code calculated the crystal as relaxed in r²SCAN, with no atom moved, in the dielectric-dependent hybrid DD-r²SCANH, which here is r²SCAN with 18.3% exact exchange at every range.", "That share is the inverse of the electronic permittivity, which by perturbation theory in r²SCAN is 5.45.", "The 4f electrons of Tm are held in the core, so this is the gap between the other bands, and any 4f level inside it is missed. The hybrid's stated error wasn't measured on such crystals.", "The DFT code can't include spin–orbit coupling with that core."], "values": {"band_gap_by_DD-r²SCANH_in_eV": 3.72, "excess_of_the_least_direct_gap_over_the_band_gap_by_DD-r²SCANH_in_eV": 0, "electronic_permittivity_by_r²SCAN": 5.45}, "structure": {"cell": {"a": 12.488}, "sites": [["Tm", "8a", 0, 0, 0], ["Tm", "24d", 0.2981, 0, 0.25], ["S", "48e", 0.0892, 0.1434, 0.6335]], "relaxed_in": "r²SCAN", "starting_structure": "a measured one from the Crystallography Open Database"}, "notes_on_the_results": {"notes": ["Band gap in DD-r²SCANH, without spin–orbit coupling: 3.72 eV, direct, at Γ."]}, "run_times": {"this_calculation": ["r²SCAN DFPT permittivity and Born charges with their ground state (40 atoms, 3×3×3 k-mesh, 4×4×4 k-mesh for the field's response in a reduced basis): 3.6 min on 16 vCPUs (AMD EPYC).", "r²SCAN-based global hybrid single point with band energies (40 atoms, 3×3×3 k-mesh, bands at 3 k-points): 5.4 min on 32 vCPUs (AMD EPYC).", "Together these used 3.9 vCPU-hours."]}}